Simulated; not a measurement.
{"series": "A metal's adatom takes a ligand from the terrace and desorbs (the metal and its face: Ru on Ru(0001); the element that it takes: F; its other ligands, which are O atoms: 0; the atoms of that element on the cell's terrace: 4)", "what_changes": "the atoms of that element that it already has", "about": "These values are gathered from the members' own records, and the series may have further members that aren't given here. A pair of members is compared in the methods that have both. The methods disagree on it if two put it in opposite orders, each by more than any stated margin, and it's otherwise too close to tell if one is within that margin. Signs are counted likewise. A percentage is null where the mean size is within the margin. Agreement between methods doesn't show that they're right.", "quantities": [{"quantity": "the barrier to the ligand's uptake, from the lowest earlier minimum, in eV"}, {"quantity": "the reaction energy of the ligand's uptake, to the lowest adsorbed product found, in eV", "methods_and_checks": ["Plane-wave PAW DFT on slabs in the DFT code, with no zero-point terms. A learned potential proposed the structures, r²SCAN+rVV10 converged them, and any other method is a single point on those. This sort of step hasn't been checked against measurements. In a related check of 14 measured bonds of H, O, Cl and I atoms to metals, r²SCAN+rVV10 overbound by a mean 12% (28% in the four with a halogen), where RPBE erred by 5%. RPBE has no dispersion term, so can put a state that dispersion binds, as it does a large adsorbed molecule, far too high. The methods' agreement is therefore also counted without it."], "agreement": {"margin": 0.03, "all methods but RPBE": {"on_each_pair's_order": {"agree": 10, "disagree": 0}}, "all methods": {"on_each_pair's_order": {"agree": 8, "disagree": 2}}, "rev-vdW-DF2 against r²SCAN+rVV10": {"on_each_pair's_order": {"agree": 10, "disagree": 0}, "mean_difference": 0.028, "mean_absolute_difference_as_percent_of_the_mean_size": 32.8}, "RPBE against r²SCAN+rVV10": {"on_each_pair's_order": {"agree": 8, "disagree": 2}, "mean_difference": -0.092, "mean_absolute_difference_as_percent_of_the_mean_size": 86.2}}}, {"quantity": "the desorption energy of the lowest adsorbed product found, in eV", "methods_and_checks": ["Plane-wave PAW DFT on slabs in the DFT code, with no zero-point terms. A learned potential proposed the structures, r²SCAN+rVV10 converged them, and any other method is a single point on those. This sort of step hasn't been checked against measurements. In a related check of 14 measured bonds of H, O, Cl and I atoms to metals, r²SCAN+rVV10 overbound by a mean 12% (28% in the four with a halogen), where RPBE erred by 5%. RPBE has no dispersion term, so can put a state that dispersion binds, as it does a large adsorbed molecule, far too high. The methods' agreement is therefore also counted without it."], "agreement": {"margin": 0.03, "all methods but RPBE": {"on_each_pair's_order": {"agree": 6, "disagree": 3, "too_close_to_tell": 1}}, "all methods": {"on_each_pair's_order": {"agree": 5, "disagree": 5}}, "rev-vdW-DF2 against r²SCAN+rVV10": {"on_each_pair's_order": {"agree": 6, "disagree": 3, "too_close_to_tell": 1}, "mean_difference": -0.306, "mean_absolute_difference_as_percent_of_the_mean_size": 7.9}, "RPBE against r²SCAN+rVV10": {"on_each_pair's_order": {"agree": 7, "disagree": 3}, "mean_difference": -1.78, "mean_absolute_difference_as_percent_of_the_mean_size": 39.3}}}, {"quantity": "the reaction energy, to the product in the gas, in eV", "methods_and_checks": ["Plane-wave PAW DFT on slabs in the DFT code, with no zero-point terms. A learned potential proposed the structures, r²SCAN+rVV10 converged them, and any other method is a single point on those. This sort of step hasn't been checked against measurements. In a related check of 14 measured bonds of H, O, Cl and I atoms to metals, r²SCAN+rVV10 overbound by a mean 12% (28% in the four with a halogen), where RPBE erred by 5%. RPBE has no dispersion term, so can put a state that dispersion binds, as it does a large adsorbed molecule, far too high. The methods' agreement is therefore also counted without it."], "agreement": {"margin": 0.03, "all methods but RPBE": {"on_each_pair's_order": {"agree": 7, "disagree": 1, "too_close_to_tell": 2}}, "all methods": {"on_each_pair's_order": {"agree": 6, "disagree": 3, "too_close_to_tell": 1}}, "rev-vdW-DF2 against r²SCAN+rVV10": {"on_each_pair's_order": {"agree": 7, "disagree": 1, "too_close_to_tell": 2}, "mean_difference": -0.28, "mean_absolute_difference_as_percent_of_the_mean_size": 8.3}, "RPBE against r²SCAN+rVV10": {"on_each_pair's_order": {"agree": 6, "disagree": 3, "too_close_to_tell": 1}, "mean_difference": -1.87, "mean_absolute_difference_as_percent_of_the_mean_size": 38.0}}}]}